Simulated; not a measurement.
{"formula": "RbBiMnTe3", "space_group": "P2_1/m", "property": "Bader charges", "method": {"name": "r²SCAN+rVV10, with Bader's analysis of the density", "program": "our DFT code", "known_error": "In our tests on over 100 crystals, our DFT code's and VASP's mean charges of an element differed by 0.01 e in the median, and by about 0.3 e at most, in perchlorates, where our DFT code's match a calculation with all the electrons."}, "notes": ["Sites are numbered by element in the order of the structure's list, and are given only where an element's atoms differ by 0.05 e or more.", "A Bader charge is not an oxidation state: in a salt it's usually smaller, and in an alloy it also counts how the atoms share the space.", "Our own script averages the atoms' charges, and gives any maximum of the density on a bond between two like atoms of a non-metal or metalloid to those atoms.", "The values leave out spin–orbit coupling.", "The remaining notes are on the crystal's structure and ground state.", "Without spin–orbit coupling, the gap in r²SCAN+rVV10 of a compound of Pb, Bi or Po can be far wider than the real one, as it is in PbTe and Bi₂Te₃.", "With spin–orbit coupling a gap in r²SCAN+rVV10 is usually too narrow, so it needn't be nearer the real one than the gap without.", "r²SCAN+rVV10 can choose the wrong magnetic order, or give one to a crystal that really has none."], "caution": "The crystal's structure or ground state is in some doubt; see the notes after the results.", "structure": {"cell": {"a": 9.983, "b": 4.484, "c": 10.403, "beta": 107.25}, "sites": [["Rb", "2e", 0.2006, 0.25, 0.2405], ["Bi", "2e", 0.6687, 0.25, 0.1286], ["Mn", "2e", 0.0776, 0.25, 0.601], ["Te", "2e", 0.1118, 0.25, 0.8703], ["Te", "2e", 0.539, 0.25, 0.8313], ["Te", "2e", 0.7981, 0.25, 0.4693]], "relaxed_in": "r²SCAN+rVV10", "starting_structure": "a calculated one from the Alexandria database"}, "values": {"mean_charges_e": {"Rb": 0.8, "Bi": 0.86, "Mn": 0.89, "Te": -0.85}, "charges_of_unlike_sites_e": {"Te1": -0.86, "Te2": -0.7, "Te3": -0.99}, "mean_basin_volumes_Å3": {"Rb": 29.5, "Bi": 26.5, "Mn": 16.1, "Te": 47.3}}, "ground_state": {"method": "r²SCAN+rVV10", "program": "our DFT code", "energy_above_hull_meV_per_atom": 10, "magnetic_order": "antiferromagnetic"}, "notes_on_the_results": {"notes": ["The basins leave out 4% of the cell, where the density is under 0.001 electrons per bohr³.", "The remaining notes are on the crystal's structure and ground state.", "The ground state's band edges weren't searched for again with spin–orbit coupling, so its gap with that may be too wide."]}, "run_times": {"this_property": ["Our DFT code, r²SCAN+rVV10 single point with Bader charges (24 atoms, 56 k-points, spin-polarised): 2.0 min on 16 vCPUs (Intel Xeon)."]}}